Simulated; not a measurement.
{"formula": "K2Na2P4O12·2H2O", "space_group": "P-1", "property": "effective masses", "method": {"name": "r²SCAN without spin–orbit coupling or phonons, as the bare bands' conductivity masses, averaged over each edge's carriers at 300 K", "program": "The DFT code and BoltzTraP2 26.3.1", "known_error": "We have no test on bands as narrow as its holes', whose masses depend strongly on the functional, and whose real carriers often hop as small polarons, while in our tests the electrons' masses of 12 semiconductors were 8% off HSE06's."}, "notes": ["A carrier's mass is the harmonic mean over directions.", "The distance to the next band is the least at one k-point, among the states within 0.1 eV of the edge.", "A density-of-states mass gives the effective density of states at 300 K, and can lie under the conductivity mass where a band isn't parabolic.", "Values are capped at 50 mₑ. A heavier mass is only rough, and the interpolation's noise can make it far too light.", "Coordinates of k are in the reciprocal axes of the conventional cell.", "The remaining notes are on the crystal's structure and ground state.", "The gap in r²SCAN is typically 20 to 30% too narrow, by our tests."], "values": {"electron_mass_mₑ": 0.54, "electron_masses_by_direction_mₑ": {"at 7° from the normal to the ab plane": 0.57, "across that direction": 0.53}, "electron_density_of_states_mass_mₑ": 0.54, "effective_density_of_conduction_states_at_300_K_per_cm3": 9.8e+18, "conduction_bottom_at": "Γ", "distance_to_the_next_conduction_band_eV": 1.09, "hole_mass_mₑ": 48, "hole_masses_by_direction_mₑ": {"at 4° from b": 29, "at 2° from a": "over 50", "at 4° from the normal to the ab plane": "over 50"}, "hole_density_of_states_mass_mₑ": 13, "effective_density_of_valence_states_at_300_K_per_cm3": 1.2e+21, "valence_top_at": "zone-boundary point k = (0.5, 0.5, 0.5)", "distance_to_the_next_valence_band_eV": 0.0}, "structure": {"cell": {"a": 7.867, "b": 7.886, "c": 11.284, "alpha": 73.34, "beta": 84.43, "gamma": 90.12}, "sites": [["K", "2i", 0.161, 0.237, 0.0622], ["K", "2i", 0.275, 0.3561, 0.4368], ["Na", "2i", 0.167, 0.8527, 0.5785], ["Na", "2i", 0.3765, 0.7903, 0.0765], ["H", "2i", 0.3121, 0.9989, 0.3444], ["H", "2i", 0.4797, 0.0388, 0.3881], ["H", "2i", 0.4548, 0.7791, 0.8416], ["H", "2i", 0.488, 0.4103, 0.1187], ["P", "2i", 0.0085, 0.5266, 0.2091], ["P", "2i", 0.0531, 0.8421, 0.2913], ["P", "2i", 0.2837, 0.0673, 0.7897], ["P", "2i", 0.3547, 0.4482, 0.7126], ["O", "2i", 0.0084, 0.1273, 0.588], ["O", "2i", 0.0327, 0.6311, 0.3116], ["O", "2i", 0.0347, 0.337, 0.2724], ["O", "2i", 0.0776, 0.0782, 0.8121], ["O", "2i", 0.1071, 0.6176, 0.0884], ["O", "2i", 0.1918, 0.4431, 0.8127], ["O", "2i", 0.2259, 0.9086, 0.2292], ["O", "2i", 0.3254, 0.9282, 0.7268], ["O", "2i", 0.3339, 0.2555, 0.6885], ["O", "2i", 0.3357, 0.582, 0.5922], ["O", "2i", 0.3497, 0.0576, 0.9103], ["O", "2i", 0.3574, 0.0317, 0.4126], ["O", "2i", 0.4906, 0.3032, 0.0921], ["O", "2i", 0.4892, 0.5509, 0.223]], "relaxed_in": "r²SCAN", "starting_structure": "a measured one from the Crystallography Open Database"}, "ground_state": {"method": "r²SCAN", "program": "dft", "energy_above_hull_meV_per_atom": 21, "magnetic_order": "none"}, "notes_on_the_results": {"notes": ["Holes, whose edge lies at the zone-boundary point k = (0.5, 0.5, 0.5): 29.2 mₑ at 4° from b, 57 at 2° from a and 87 at 4° from the normal to the ab plane, with a harmonic mean of 47.5. Their density-of-states mass, with all bands and valleys, is 13.5 mₑ. At the edge's own wavevector, the next band lies 0.05 eV lower. Among the states within 0.1 eV of the edge, that vertical distance falls to zero."]}, "run_times": {"this_property": ["r²SCAN single point with band energies, 5 runs (52 atoms, 18 k-points): from 26 s (bands at 46 k-points) to 72 s (bands at 320 k-points) on 16 vCPUs (AMD EPYC), summing to 4.4 min.", "BoltzTraP2, band interpolation and Boltzmann transport (52 atoms, 17 bands, 437 irreducible k-points): 7 s on 4 vCPUs (AMD EPYC).", "Together these used 71 vCPU-minutes."]}}